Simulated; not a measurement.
{"formula": "Ni2ScTaO6", "space_group": "R3", "property": "refractive index and optical absorption", "method": {"name": "r²SCAN+U by independent particles, moved to HSE06's gap, without excitons, local fields, phonons or spin–orbit coupling", "program": "dft", "known_error": "We have no test on magnets, and in our tests on 54 other crystals with direct gaps over 1.2 eV, it missed the refractive index measured below the gap by 3% on average."}, "notes": ["In a magnet one shift for all transitions is crude, and those within an ion's own shell, which colour many such crystals, are missing.", "The onsets share the error of HSE06's gap. In our tests on 44 magnetic insulators of 3d metals, HSE06 missed the measured gap, mostly an edge of absorption, by 0.7 eV on average, and was usually too wide.", "Coordinates of k are in the reciprocal axes of the conventional cell.", "The remaining notes are on the crystal's structure and ground state.", "In our tests on oxides of divalent Mn or Ni, the gap in r²SCAN with a U was mostly too narrow, by up to 1.8 eV.", "r²SCAN+U can choose the wrong magnetic order, or give one to a crystal that really has none."], "structure": {"cell": {"a": 5.157, "c": 14.142}, "sites": [["Ni", "3a", 0, 0, 0], ["Ni", "3a", 0, 0, 0.4987], ["Sc", "3a", 0, 0, 0.7046], ["Ta", "3a", 0, 0, 0.2012], ["O", "9b", 0.0266, 0.3435, 0.2649], ["O", "9b", 0.0371, 0.6679, 0.769]], "relaxed_in": "r²SCAN+U (U = 2.4 eV on Ni)", "starting_structure": "a calculated one from the Alexandria database"}, "values": {"refractive_index_at_long_wavelengths": 2.09, "electronic_permittivity": 4.38, "refractive_index_at_589_nm": 2.14, "refractive_index_at_589_nm_by_polarisation": {"across c": 2.15, "along c": 2.12}, "birefringence_at_long_wavelengths": 0.036, "birefringence_at_589_nm": 0.037, "abbe_number": 32, "onset_of_direct_absorption_at_1_per_μm_eV": 4.93, "onset_above_band_gap_eV": 0.24, "onset_of_direct_absorption_at_10_per_μm_eV": 5.18, "direct_absorption_at_589_nm_per_μm": 0, "efficiency_of_an_ideal_solar_cell_0.5_μm_thick_by_direct_absorption_percent": 0.0}, "ground_state": {"method": "r²SCAN+U", "program": "dft", "energy_above_hull_meV_per_atom": 39, "magnetic_order": "ferrimagnetic"}, "notes_on_the_results": {"notes": ["Every transition is moved up by 1.11 eV, which makes the least direct gap 4.93 eV, as in HSE06. The band gap in HSE06 is 4.69 eV, and without a phonon or the flip of a spin nothing is absorbed between the two.", "The transition across r²SCAN+U's least direct gap, at a point near k = (0.25, 0.37, 0.57), is weak: its Kane energy 2|p|²/m is 0.11 eV, as a mean over polarisations. The first transition at that point whose mean Kane energy is 1 eV or more lies 1.92 eV higher.", "Up to 12 eV, the mean ε₂, smoothed by 0.1 eV, has peaks of 6.2 at 7.0 eV, 4.4 at 8.8 eV and 4.7 at 9.6 eV.", "The remaining notes are on the crystal's structure and ground state.", "Its opposed Ni moments are equal, as in an antiferromagnet, and it counts as ferrimagnetic only because no symmetry relates their sites."]}, "run_times": {"this_property": ["HSE06 single point with band energies (10 atoms, 4×4×4 k-mesh, bands at 3 k-points, spin-polarised): 32 s on 16 vCPUs (AMD EPYC).", "r²SCAN+U single point with independent-particle optics (10 atoms, 7×7×7 k-mesh, 95 bands, k·p interpolation between the k-points, spin-polarised): 1.9 min on 4 vCPUs (AMD EPYC).", "r²SCAN+U single point with independent-particle optics (10 atoms, 7×7×7 k-mesh, 1 k-point for the optics, 37 empty bands, spin-polarised): 93 s on 4 vCPUs (AMD EPYC).", "Together these used 23 vCPU-minutes."]}}